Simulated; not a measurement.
{"formula": "CaAl4Se7", "space_group": "Pmn2_1", "property": "spin–orbit splittings at the band edges", "method": {"name": "r²SCAN with spin–orbit coupling", "program": "dft", "known_error": "In our tests on 11 semiconductors with no atom heavier than tellurium, r²SCAN's split-off energies were typically 5% under the measured ones (in Carrier and Wei, arXiv:cond-mat/0403409), while its gaps are usually too narrow, and its spin splittings have had only one test against measurement (Sakano et al., arXiv:1205.3005)."}, "notes": ["The bands, and so the gap, were made self-consistent with spin–orbit coupling, with no atom moved.", "Coordinates of k are in the reciprocal axes of the conventional cell.", "The remaining notes are on the crystal's structure and ground state.", "The gap in r²SCAN+rVV10 is typically 20 to 30% too narrow, by our tests."], "values": {"r²SCAN_gap_without_the_coupling_eV": 3.13, "r²SCAN_gap_with_the_coupling_eV": 3.09, "valence_top_at": "near k = (0.25, 0, 0)", "conduction_bottom_at": "Γ", "valence_spin_splitting_meV": 3, "valence_spin_splitting_coefficient_α_eV_Å": "under 0.05", "conduction_spin_splitting_meV": 0, "conduction_spin_splitting_coefficient_α_eV_Å": 0.05}, "structure": {"cell": {"a": 15.661, "b": 6.493, "c": 6.316}, "sites": [["Ca", "2a", 0, 0.077, 0], ["Al", "4b", 0.1207, 0.65, 0.2212], ["Al", "4b", 0.2493, 0.8356, 0.7324], ["Se", "2a", 0, 0.8183, 0.3696], ["Se", "4b", 0.1148, 0.7178, 0.8514], ["Se", "4b", 0.1159, 0.2997, 0.3249], ["Se", "4b", 0.2519, 0.8071, 0.3462]], "relaxed_in": "r²SCAN+rVV10", "starting_structure": "a calculated one from the Alexandria database"}, "ground_state": {"method": "r²SCAN+rVV10", "program": "dft", "energy_above_hull_meV_per_atom": 60, "magnetic_order": "none"}, "notes_on_the_results": {"notes": ["Without the coupling, neither edge is a threefold level that lies clear of the other bands, so no split-off energy is given.", "Spins at the valence edge: the band's two branches lie 2.7 meV apart. The edge lies 0.100 Å⁻¹ from Γ, where time reversal makes them meet, and 1.1 meV higher than the band there. Near Γ they have no splitting that is linear in k, or one with a coefficient under 0.05 eV Å. The fit gives about 0.028, which is too small to be resolved here.", "Spins at the conduction edge: the band's two branches lie within 1 meV of each other. Near Γ they part by 2αk, with a linear coefficient α of 0.05 eV Å along [1 0 0] and next to nothing across it. The spins keep mostly to one axis, along [0 1 0]. Their component along it makes up 99% of their squared length, with each direction of k weighted by its splitting squared. Rashba's pattern makes up 41% of the spins' squared length, with the same weights."]}, "run_times": {"this_property": ["r²SCAN single point (24 atoms, 18 k-points): 23 s on 4 vCPUs (AMD EPYC).", "r²SCAN single point (24 atoms, 60 k-points): 17 s on 16 vCPUs (AMD EPYC).", "r²SCAN single point with band energies, 2 runs (24 atoms, 18 k-points): 12 s (bands at 12 k-points) and 23 s (bands at 36 k-points) on 16 vCPUs (AMD EPYC).", "r²SCAN+SOC single point with band energies (24 atoms, 18 k-points, with a search for the band edges over many further k-points): 4.0 min on 16 vCPUs (AMD EPYC).", "Together these used 80 vCPU-minutes."]}}